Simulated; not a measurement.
{"series": "infrared bands: on amorphous Si₃N₄ with 4.3 NH₂ and 4.3 NH per nm²: HfL₄ binds at N–H and loses L as HL", "what_changes": "the ligand L", "about": "These values are gathered from the members' own records, and the series may have further members that aren't given here. A pair of members is compared in the methods that have both. The methods disagree on it if two put it in opposite orders, each by more than any stated margin, and it's otherwise too close to tell if one is within that margin. Signs are counted likewise. A percentage is null where the mean size is within the margin. Agreement between methods doesn't show that they're right.", "quantities": [{"quantity": "the harmonic wavenumber of the mean N–H stretch of NH on A and M, after the step, in cm⁻¹", "methods_and_checks": ["Plane-wave PAW DFT on slabs in VASP 6.6.1, with each method's force constants at its own minimum, for the atoms around the named group alone. In the quantity's name, M stands for an added group's central atom, A for one of the face's own atoms other than C, N, O or a chalcogen, and Hal for a halogen. A mean is over r²SCAN+rVV10's modes of that motion, by our code's assignment, whatever their phase or intensity, so neither it nor a highest mode need be where a member's band peaks. The other methods' modes are matched to those. Anharmonicity, which these values lack, lowers a stretch of H by about 4%, or more if it's hydrogen-bonded. Against 27 measured bands of groups on oxides and nitrides, mostly as powders or films, r²SCAN+rVV10's wavenumbers (with anharmonicity for stretches of H, and otherwise harmonic) are a median 1.5% off, or 27 cm⁻¹, with 11 too high. 25 are within 6%, and the worst is 9% off. Of 24 differences of 20 cm⁻¹ or more between like bands, 19 have the right sign, and their median error is 60%. 2 more measured bands couldn't be matched with a calculated one. 1 hadn't finished, and couldn't turn the verdict. That missed our marks, which were a median of 2.5%, nine in ten within 6%, four signs in five, and differences to 50%."], "members": [{"member": "Cl", "note": "Here it's the mean N–H stretch of NH on Hf and Si.", "r²SCAN+rVV10": 3542.0, "rev-vdW-DF2": 3431.0, "PBEsol": 3456.0}, {"member": "NMe₂", "note": "Here it's the mean N–H stretch of NH on Hf and Si.", "r²SCAN+rVV10": 3458.0, "rev-vdW-DF2": 3361.0, "PBEsol": 3385.0}], "agreement": {"margin": 10.0, "all methods": {"on_each_member's_sign": {"agree": 2, "disagree": 0}, "on_each_pair's_order": {"agree": 1, "disagree": 0}}, "rev-vdW-DF2 against r²SCAN+rVV10": {"on_each_member's_sign": {"agree": 2, "disagree": 0}, "on_each_pair's_order": {"agree": 1, "disagree": 0}, "mean_difference": -104.0, "mean_absolute_difference_as_percent_of_the_mean_size": 3.0, "mean_absolute_difference_in_changes_between_members_as_percent_of_their_mean_size": 16.7}, "PBEsol against r²SCAN+rVV10": {"on_each_member's_sign": {"agree": 2, "disagree": 0}, "on_each_pair's_order": {"agree": 1, "disagree": 0}, "mean_difference": -79.5, "mean_absolute_difference_as_percent_of_the_mean_size": 2.3, "mean_absolute_difference_in_changes_between_members_as_percent_of_their_mean_size": 15.5}}}]}